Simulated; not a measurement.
{"material": "amorphous Si₉₅H₅ at 2.243 g/cm³", "family": "covalent amorphous films", "design": {"base": "Si", "second": "H", "second_percent": 5, "third": null, "third_percent": 0, "fourth": null, "fourth_percent": 0, "packing": 97}, "nominal_atomic_percent": {"H": 5.0, "Si": 95.0}, "method": "One cell of this glass, which learned potentials quenched from the melt and DFT then relaxed. One cell's values scatter about the glass's. Springs hindered gas molecules from forming while it was hot, and where there is Si they also hinder any O from bonding to C or H. The density is an input. So fast a quench leaves far more dangling bonds than a real film has, and the composition may really crystallise or unmix. VASP then calculated the cells in r²SCAN+rVV10 at one k-point, without spin. A cell counts as relaxed if no force is over 0.15 eV/Å. A learned potential proposes how the ions follow a strain or a field, and directions in which it slides are pinned. That can leave one cell's modulus a fifth too high. The moduli are Voigt's averages, an upper bound. Neighbours are counted within 0.4 Å of the sum of their covalent radii but not across four-membered rings, and their means are over the atoms other than hydrogen. The mean bond length averages each kind of bond's median, and leaves out bonds to hydrogen. The formation energy is from the elements' crystals and molecules, whose runs had their own cutoff and k-meshes, with no correction. The electrons' responses are plain r²SCAN's. The spectrum is of independent electrons on a finer mesh, with the empty bands raised by HSE06's shift. The index is at 633 nm, from ε∞ in a finite field, with that spectrum's dispersion. A defect's absorption can pull a cell's index below √ε∞.", "check_against_measurements": {"summary": "Against measurements on deposited films, at their measured densities, this method's mean error, and its root-mean-square error in a change, were: Young's modulus 15% high and 31% (9 cases, and 4 with no value); index 31% high and 76% (10 cases, and 7 with no value); dielectric constant κ 4% low and 23% (13 cases, and 1 with no value). Over amorphous materials of all sorts, they were 1% high and 2% for 50 bond lengths, and 1% high and 13% for 53 coordination numbers. The index did no better than predicting no change. No formation energy or thermal conductivity was compared.", "properties": {"Young's modulus": {"bar": "missed, with an error in a change of 31%, against a bar of 22% and 143% for predicting no change", "least_change_taken_as_resolved": "37%"}, "dielectric constant κ": {"bar": "missed, with an error in a change of 23%, against a bar of 15% and 40% for predicting no change", "least_change_taken_as_resolved": "27%"}, "mean bond length": {"bar": "missed, with an error in a change of 2.7% among films, against a bar of 2% and 22% for predicting no change", "least_change_taken_as_resolved": "4%"}, "mean coordination number": {"bar": "missed, with an error in a change of 13% (15% among films), against a bar of 10% and 69% for predicting no change", "least_change_taken_as_resolved": "17%"}}, "failed": {"refractive index": "an error in a change of 76%, against a bar of 3.5% and 18% for predicting no change"}}, "atoms_in_the_cell": {"H": 6, "Si": 99}, "density_g_per_cm3": 2.243, "youngs_modulus_gpa": 116.257, "mean_coordination": 4.02, "mean_bond_length_angstrom": 2.357, "formation_energy_ev_per_atom": 0.226, "pressure_gpa": 0.077, "bulk_modulus_gpa": 76.358, "shear_modulus_gpa": 46.643, "hse06_gap_between_levels_at_gamma_ev": 0.405, "failures": ["It gave no response to a field. Its ε∞ was very uneven or far too large, as a level in the gap can make it, and is left out."], "structure_from_the_learned_potential": {"cubic_cell_side_angstrom": 12.73, "positions_angstrom": {"H": [[11.175, 3.347, 4.141], [9.312, 4.874, 4.887], [0.267, 6.257, 4.203], [0.941, 4.816, 5.268], [0.219, 5.97, 1.821], [9.554, 8.911, 0.745]], "Si": [[0.719, 10.78, 5.607], [6.634, 9.806, 5.002], [2.853, 10.217, 4.604], [12.248, 8.684, 11.078], [7.437, 0.655, 3.703], [11.081, 5.266, 9.36], [2.315, 1.495, 7.955], [6.914, 12.406, 1.65], [7.265, 9.334, 2.678], [6.102, 5.201, 1.416], [4.321, 2.721, 7.767], [5.635, 9.641, 10.449], [0.369, 0.169, 4.755], [11.761, 12.303, 0.108], [10.892, 11.361, 2.036], [9.571, 1.694, 6.847], [0.349, 10.803, 7.935], [10.687, 2.529, 2.986], [9.087, 4.418, 10.169], [12.093, 9.322, 2.298], [8.607, 10.887, 1.321], [2.45, 1.754, 12.704], [3.859, 1.592, 3.329], [9.903, 8.665, 5.092], [4.689, 11.56, 11.476], [12.309, 1.286, 10.351], [11.495, 12.109, 9.21], [3.132, 7.354, 11.438], [3.084, 7.852, 4.518], [5.281, 8.088, 12.122], [8.309, 0.632, 10.782], [10.377, 7.899, 1.503], [11.967, 3.163, 1.113], [4.965, 6.497, 5.239], [12.303, 3.293, 9.161], [1.829, 0.424, 3.009], [4.294, 1.002, 1.13], [6.046, 12.417, 8.344], [9.932, 6.932, 6.598], [6.317, 1.403, 0.216], [1.063, 0.187, 11.832], [4.273, 11.002, 7.689], [9.225, 0.006, 5.113], [11.121, 10.813, 11.144], [6.807, 6.001, 3.626], [1.275, 2.37, 1.82], [8.683, 7.846, 9.694], [8.045, 11.202, 8.12], [10.721, 7.6, 8.672], [4.76, 11.326, 1.163], [0.853, 7.313, 5.07], [5.745, 5.19, 10.067], [6.011, 1.516, 6.874], [11.036, 1.743, 12.258], [8.349, 2.688, 2.986], [2.881, 3.421, 11.185], [7.974, 4.245, 4.684], [5.913, 0.774, 10.614], [12.178, 9.112, 4.592], [4.818, 8.784, 8.39], [11.651, 2.886, 6.943], [5.233, 8.96, 1.529], [11.042, 0.29, 3.689], [11.446, 5.241, 7.036], [3.844, 4.638, 6.403], [2.03, 3.82, 5.173], [0.917, 1.96, 6.124], [9.405, 0.24, 8.689], [0.064, 8.56, 8.749], [2.432, 11.296, 10.903], [8.87, 11.176, 11.704], [7.689, 3.122, 6.77], [2.373, 5.345, 12.441], [7.46, 3.268, 0.906], [1.587, 9.222, 1.38], [7.467, 4.725, 8.522], [0.639, 6.674, 7.324], [1.816, 3.495, 9.146], [2.327, 11.883, 8.625], [8.907, 6.338, 11.444], [2.502, 5.499, 8.072], [4.779, 11.209, 5.416], [2.798, 3.66, 3.017], [3.95, 6.755, 9.352], [5.406, 0.675, 4.816], [6.169, 7.995, 6.593], [11.134, 6.838, 12.287], [3.693, 5.394, 1.657], [8.681, 7.612, 3.261], [8.949, 2.683, 11.775], [4.898, 2.983, 10.073], [8.647, 10.568, 5.917], [7.858, 9.932, 10.058], [1.691, 9.182, 11.773], [2.656, 11.048, 2.374], [3.311, 7.717, 2.24], [0.03, 5.332, 0.478], [7.902, 6.836, 7.693], [6.637, 6.225, 12.101]]}}, "structure_relaxed_by_dft": {"cubic_cell_side_angstrom": 12.73, "positions_angstrom": {"H": [[11.207, 3.327, 4.149], [9.307, 4.857, 4.916], [0.282, 6.242, 4.183], [0.957, 4.823, 5.348], [0.222, 6.002, 1.807], [9.535, 8.918, 0.717]], "Si": [[0.7, 10.787, 5.619], [6.631, 9.813, 4.983], [2.824, 10.204, 4.633], [12.26, 8.718, 11.083], [7.442, 0.668, 3.707], [11.057, 5.287, 9.352], [2.324, 1.484, 7.966], [6.925, 12.393, 1.677], [7.252, 9.319, 2.666], [6.1, 5.21, 1.396], [4.339, 2.708, 7.776], [5.621, 9.648, 10.424], [0.367, 0.169, 4.751], [11.781, 12.312, 0.133], [10.907, 11.349, 2.047], [9.565, 1.698, 6.854], [0.321, 10.816, 7.939], [10.699, 2.53, 2.978], [9.072, 4.416, 10.129], [12.104, 9.302, 2.295], [8.614, 10.872, 1.325], [2.471, 1.762, 12.695], [3.83, 1.593, 3.372], [9.909, 8.669, 5.079], [4.712, 11.561, 11.492], [12.343, 1.288, 10.352], [11.493, 12.131, 9.222], [3.127, 7.358, 11.433], [3.073, 7.843, 4.544], [5.276, 8.109, 12.11], [8.31, 0.634, 10.787], [10.377, 7.903, 1.471], [11.981, 3.167, 1.095], [4.964, 6.495, 5.247], [12.276, 3.305, 9.185], [1.82, 0.411, 3.002], [4.299, 1.032, 1.17], [6.039, 12.375, 8.368], [9.934, 6.909, 6.557], [6.333, 1.425, 0.273], [1.085, 0.179, 11.842], [4.26, 10.996, 7.678], [9.22, 0.023, 5.122], [11.119, 10.837, 11.17], [6.809, 6.001, 3.604], [1.28, 2.361, 1.809], [8.688, 7.841, 9.67], [8.042, 11.185, 8.113], [10.723, 7.621, 8.623], [4.747, 11.356, 1.216], [0.846, 7.295, 5.078], [5.751, 5.205, 10.053], [6.015, 1.484, 6.894], [11.038, 1.745, 12.244], [8.357, 2.694, 2.973], [2.88, 3.429, 11.181], [7.966, 4.234, 4.677], [5.912, 0.791, 10.671], [12.185, 9.106, 4.595], [4.805, 8.782, 8.368], [11.657, 2.872, 6.953], [5.216, 8.984, 1.52], [11.04, 0.285, 3.689], [11.439, 5.227, 7.038], [3.871, 4.615, 6.402], [2.033, 3.815, 5.189], [0.927, 1.942, 6.132], [9.399, 0.239, 8.69], [0.073, 8.57, 8.748], [2.456, 11.286, 10.909], [8.857, 11.166, 11.704], [7.676, 3.11, 6.763], [2.371, 5.351, 12.43], [7.481, 3.306, 0.894], [1.602, 9.21, 1.389], [7.445, 4.735, 8.488], [0.643, 6.656, 7.336], [1.781, 3.461, 9.166], [2.321, 11.874, 8.624], [8.9, 6.332, 11.42], [2.506, 5.46, 8.079], [4.77, 11.208, 5.397], [2.778, 3.672, 3.021], [3.94, 6.75, 9.344], [5.399, 0.677, 4.824], [6.176, 8.01, 6.579], [11.136, 6.843, 12.235], [3.694, 5.393, 1.66], [8.695, 7.603, 3.232], [8.942, 2.703, 11.759], [4.91, 2.988, 10.08], [8.646, 10.567, 5.903], [7.851, 9.916, 10.057], [1.704, 9.186, 11.784], [2.635, 11.036, 2.402], [3.315, 7.718, 2.258], [0.031, 5.347, 0.464], [7.908, 6.842, 7.662], [6.637, 6.253, 12.087]]}}, "run_times": ["melt and quenches on learned NEPs in LAMMPS, and an anneal on PET-MAD-S 1.6, 6 runs (101 to 106 atoms): 3,611 to 3,766 s each on 4 vCPUs (AMD EPYC).", "r²SCAN+rVV10 relaxation in VASP, 6 runs (101 to 106 atoms): 217 to 661 s each on 16 vCPUs (AMD EPYC, Intel Xeon).", "r²SCAN response to a field in VASP, 3 runs (102 to 106 atoms): 1,251 to 1,571 s each on 16 vCPUs (AMD EPYC).", "r²SCAN+rVV10 force constants in VASP, 3 runs (102 to 106 atoms): 443 to 497 s each on 16 vCPUs (AMD EPYC).", "r²SCAN+rVV10 elastic constants in VASP, 6 runs (101 to 106 atoms): 326 to 1,374 s each on 16 vCPUs (AMD EPYC, Intel Xeon).", "HSE06 levels in VASP, 4 runs (101 to 106 atoms): 70 to 93 s each on 16 vCPUs (AMD EPYC).", "r²SCAN optical spectrum in VASP, 4 runs (101 to 106 atoms): 252 to 447 s each on 16 vCPUs (AMD EPYC, Intel Xeon).", "r²SCAN response to a field in VASP, with no result: 52 s on 16 vCPUs (Intel Xeon)."]}